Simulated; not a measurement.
{"material": "amorphous Ti₄₆Nb₃₂Ta₂₂ oxide", "nominal_atomic_percent": {"Nb": 9.79, "O": 69.42, "Ta": 6.73, "Ti": 14.07}, "how_its_cells_were_made": "The learned potential PET-MAD-S 1.6 cooled 6 melts of about 99 atoms (starting temperature 3300 to 3900 K) at 72 to 85 K/ps, with its pressure corrected to DFT's, to 45% of their starting temperature, and then to 300 K in a few ps. VASP, in r²SCAN+rVV10 without spin, then relaxed each glass's atoms and volume at 0 K. Springs kept the hot anions from pairing. So fast a quench leaves more disorder than a real glass has, and the composition may really crystallise or unmix.", "cell": "Number 5 of 6. One cell's values scatter about the glass's.", "atoms_in_the_cell": {"Nb": 11, "O": 71, "Ta": 7, "Ti": 13}, "structure": {"method": "A learned potential's quench, last relaxed in r²SCAN+rVV10 by our DFT code.", "cubic_cell_side_angstrom": 10.879, "positions_angstrom": {"Nb": [[4.08, 0.67, 6.63], [6.99, 9.98, 8.35], [1.15, 9.47, 9.52], [7.16, 5.21, 2.13], [10.88, 6.64, 0.84], [5.01, 7.3, 4.97], [8.26, 8.58, 1.7], [10.59, 8.2, 4.24], [6.75, 4.32, 9.76], [9.89, 1.98, 9.04], [5.44, 2.51, 3.9]], "O": [[8.21, 10.18, 6.41], [5.89, 10.67, 9.67], [10.36, 8.74, 5.99], [3.73, 3.53, 3.99], [6.92, 8.65, 0.33], [5.81, 4.19, 2.78], [2.08, 5.09, 4.93], [9.97, 1.39, 10.82], [2.48, 3.56, 9.43], [6.82, 3.15, 4.92], [5.58, 1.53, 2.3], [3.5, 4.46, 1.25], [8.66, 0.53, 3.97], [2.13, 10.71, 10.48], [4.95, 4.79, 9.54], [8.19, 2.7, 9.56], [9.36, 2.38, 2.24], [4.16, 7.69, 0.97], [8.06, 5.63, 9.23], [7.24, 7.04, 2.53], [6.77, 3.94, 7.81], [0.32, 10.15, 3.71], [6.0, 5.77, 5.38], [3.91, 6.44, 3.45], [8.7, 8.78, 3.9], [6.37, 5.87, 0.32], [0.85, 1.08, 1.79], [8.53, 4.71, 3.32], [6.74, 9.73, 2.72], [7.29, 0.85, 0.68], [3.96, 7.39, 6.41], [3.02, 10.18, 5.79], [4.14, 4.63, 6.91], [7.76, 8.22, 8.42], [3.6, 1.86, 0.55], [7.75, 3.97, 0.71], [2.3, 1.92, 5.78], [9.29, 10.17, 1.64], [1.21, 3.77, 6.93], [10.36, 3.93, 5.23], [4.72, 2.45, 5.94], [10.82, 3.51, 9.1], [1.68, 6.11, 7.37], [5.8, 0.46, 4.52], [10.36, 8.77, 8.53], [6.3, 8.59, 5.18], [2.42, 8.71, 8.41], [9.18, 7.49, 0.08], [3.24, 0.52, 3.28], [10.31, 5.04, 1.57], [9.95, 6.15, 7.3], [4.52, 10.45, 1.12], [0.93, 8.29, 0.01], [8.54, 0.05, 8.69], [1.71, 8.16, 4.15], [2.2, 9.49, 2.02], [2.6, 6.1, 9.61], [1.74, 6.46, 1.97], [0.23, 0.24, 8.69], [4.92, 7.63, 9.07], [4.12, 8.96, 3.63], [1.18, 3.9, 2.8], [10.84, 6.05, 9.81], [10.87, 1.94, 4.06], [10.65, 6.35, 4.56], [0.45, 0.18, 6.08], [3.5, 0.97, 8.21], [9.75, 1.72, 7.06], [5.7, 10.58, 7.07], [10.12, 7.72, 2.27], [5.64, 2.67, 10.37]], "Ta": [[9.26, 6.99, 8.85], [0.39, 2.14, 5.88], [2.76, 4.91, 2.9], [10.2, 3.77, 3.24], [10.02, 10.28, 7.2], [2.52, 0.49, 1.33], [7.46, 10.16, 4.62]], "Ti": [[5.88, 4.14, 6.33], [3.0, 7.89, 2.32], [8.44, 2.16, 0.57], [1.35, 4.92, 8.83], [10.17, 0.51, 2.76], [5.07, 10.48, 2.87], [3.86, 3.59, 10.52], [0.4, 5.48, 6.06], [2.26, 9.96, 4.18], [2.96, 3.75, 5.89], [5.53, 0.95, 0.22], [5.57, 7.49, 10.75], [3.29, 7.1, 8.25]]}}, "density": {"method": "The volume that VASP's r²SCAN+rVV10 gave after the learned potential's quench.", "known_error": "It was 4% from the measured density (root mean square) in 45 oxide glasses and dense films.", "g_per_cm3": 5.22}, "thermal_conductivity": {"method": "Calculated by the harmonic theory of Allen and Feldman, in r²SCAN+rVV10 without spin, by our plane-wave PAW DFT code. That relaxed the cell's atoms again at its volume, to 0.003 eV/Å, and found its force constants by perturbation theory, at 500 eV and Γ. They were interpolated to 4×4×4 wavevectors, with the long-ranged forces of the Born charges. A mode's diffusivity sums its couplings to the others by the heat flux, and we gave that sum's delta function a Gaussian's standard deviation of 1.2 meV, which is four spacings of the lower half of the modes. The modes have Bose–Einstein statistics, and the structure is frozen at every temperature. Anharmonicity, the long free paths of sound waves, any electrons' heat and a film's interfaces are left out.", "known_error": "It usually reads low, and it failed its check on films. For about 55 bulk oxide glasses at room temperature, it gave a median 0.8 of the measured value, and 0.65 to 1.1 for eight in ten. About a quarter of those were measured as diffusivities, which we multiplied by our own heat capacities. For 19 oxide and nitride films the median was 0.8 too, but that range was 0.5 to 1.6, and it predicted the changes between one laboratory's films no better than assuming none. In–Zn and In–Ga–Zn oxides read 0.45 to 0.75, and no oxide of Hf or Zr could be checked. Other temperatures are nearly unchecked, and the cold values can be much lower still, as Si₃N₄'s was at 100 K.", "at_300_k_w_per_m_k": 0.895, "along_x_y_and_z_at_300_k_w_per_m_k": [0.932, 0.869, 0.882], "by_temperature_w_per_m_k": {"100 K": 0.423, "150 K": 0.6, "200 K": 0.729, "250 K": 0.824, "300 K": 0.895, "400 K": 0.986, "500 K": 1.04, "600 K": 1.07}}, "dielectric_response": {"method": "Perturbation theory in r²SCAN+rVV10 by our DFT code, on a shifted 2×2×2 mesh, with the ions' part from the harmonic modes at Γ. One soft mode can dominate that part in a cell.", "known_error": "These weren't themselves checked against measurements. In 356 oxide cells both constants were a median 2% above those of a method in VASP, whose static constant erred by about 25% against measured oxides. That one was 1.6 to 1.8 times too high for five of nine films with much La or Zr, and only 0.4 to 0.6 of the four highest measured constants, those of Nb₂O₅, SrTa₂O₆, LaLuO₃ and a bismuth borate.", "electronic_dielectric_constant": 5.08, "static_dielectric_constant": 25.7, "mean_born_charges_e": {"Nb": 6.25, "O": -2.6, "Ta": 6.77, "Ti": 5.26}}, "run_times": ["r²SCAN+rVV10 relaxation, perturbation theory with a field and Allen–Feldman sums in our DFT code (102 atoms): 488 s on 16 vCPUs (AMD EPYC)."]}